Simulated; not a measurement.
{"formula": "Ca2NiCoN2", "space_group": "P4_2/mnm", "property": "Bader charges", "method": {"name": "r²SCAN, with Bader's analysis of the density", "program": "our DFT code", "known_error": "In our tests on over 100 crystals, our DFT code's and VASP's mean charges of an element differed by 0.01 e in the median, and by about 0.3 e at most, in perchlorates, where our DFT code's match a calculation with all the electrons."}, "notes": ["A Bader charge is not an oxidation state: in a salt it's usually smaller, and in an alloy it also counts how the atoms share the space.", "Our own script averages the atoms' charges, and gives any maximum of the density on a bond between two like atoms of a non-metal or metalloid to those atoms.", "Electrons between the atoms, as in an electride, count as an atom's unless the density has a maximum there.", "The remaining notes are on the crystal's structure and ground state.", "r²SCAN can give a metal moments that are too large, or that the real one lacks, and can choose the wrong order."], "caution": "The crystal's structure or ground state is in some doubt; see the notes after the results.", "structure": {"cell": {"a": 5.002, "c": 7.053}, "sites": [["Ca", "4d", 0, 0.5, 0.25], ["Ni", "2a", 0, 0, 0], ["Co", "2b", 0, 0, 0.5], ["N", "4f", 0.2528, 0.2528, 0]], "relaxed_in": "r²SCAN", "starting_structure": "a calculated one, made by putting other elements into a structure from the Materials Project or the Crystallography Open Database and relaxing it with the learned potential PET-OMat"}, "values": {"mean_charges_e": {"Ca": 1.43, "Ni": 0.08, "Co": 0.16, "N": -1.55}, "mean_basin_volumes_Å3": {"Ca": 12.6, "Ni": 17.6, "Co": 18.0, "N": 13.8}}, "ground_state": {"method": "r²SCAN", "program": "our DFT code", "energy_above_hull_meV_per_atom": 9, "magnetic_order": "ferrimagnetic"}, "notes_on_the_results": {"notes": ["The remaining notes are on the crystal's structure and ground state.", "Without a U, r²SCAN may turn an insulating nitride with moments into a metal: in our tests HSE06 opened a gap of over 0.3 eV in 12 of 40 such metals."]}, "run_times": {"this_property": ["Our DFT code, r²SCAN single point with Bader charges (12 atoms, 512 k-points, spin-polarised): 34 s on 16 vCPUs (AMD EPYC)."]}}